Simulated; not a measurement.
{"formula": "BaSr2Ag6", "space_group": "P6/mmm", "property": "Bader charges", "method": {"name": "r²SCAN, with Bader's analysis of the density", "program": "our DFT code", "known_error": "In our tests on over 100 crystals, our DFT code's and VASP's mean charges of an element differed by 0.01 e in the median, and by about 0.3 e at most, in perchlorates, where our DFT code's match a calculation with all the electrons."}, "notes": ["A Bader charge is not an oxidation state: in a salt it's usually smaller, and in an alloy it also counts how the atoms share the space.", "Our own script averages the atoms' charges, and gives any maximum of the density on a bond between two like atoms of a non-metal or metalloid to those atoms.", "Electrons between the atoms, as in an electride, count as an atom's unless the density has a maximum there."], "structure": {"cell": {"a": 8.303, "c": 4.17}, "sites": [["Ba", "1a", 0, 0, 0], ["Sr", "2c", "1/3", "2/3", 0], ["Ag", "6k", 0.3356, 0, 0.5]], "relaxed_in": "r²SCAN", "starting_structure": "a calculated one from the Alexandria database"}, "values": {"mean_charges_e": {"Ba": 1.25, "Sr": 1.4, "Ag": -0.68}, "mean_basin_volumes_Å3": {"Ba": 27.5, "Sr": 21.2, "Ag": 29.8}}, "ground_state": {"method": "r²SCAN", "program": "our DFT code", "energy_above_hull_meV_per_atom": 16, "magnetic_order": "none"}, "run_times": {"this_property": ["Our DFT code, r²SCAN single point with Bader charges (9 atoms, 432 k-points): 28 s on 4 vCPUs (AMD EPYC)."]}}